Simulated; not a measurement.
{"formula": "Zn2GeSiN4", "space_group": "P2_1", "property": "elastic stiffness", "method": {"name": "r²SCAN, from the stresses under strains of about 1% with the atoms relaxed, at 0 K", "program": "dft", "known_error": "In our tests of r²SCAN on semiconductors and insulators without moments, the bulk modulus was typically 6% from the measured one (167 crystals), and the shear modulus 4%, mostly too high (57)."}, "notes": ["The constants are the independent ones, in Voigt's notation, with x along a and y in the plane of a and b.", "The first three moduli are a polycrystal's, as Hill's means of Reuss's and Voigt's bounds, and they give the sound speeds and the Debye temperature. The hydrostatic bulk modulus is a single crystal's, in the limit of zero pressure. The minimum conductivity is Cahill's estimate of what vibrations alone would carry in the same solid fully disordered, at high temperature, and isn't the crystal's.", "An elastically stable crystal can still have unstable vibrations.", "The remaining notes are on the crystal's structure and ground state.", "The gap in r²SCAN is typically 20 to 30% too narrow, by our tests."], "structure": {"cell": {"a": 5.343, "b": 5.098, "c": 6.342, "beta": 90.25}, "sites": [["Zn", "2a", 0.0787, 0, 0.3721], ["Zn", "2a", 0.4106, 0.5009, 0.8788], ["Ge", "2a", 0.4245, 0.503, 0.3704], ["Si", "2a", 0.0742, -0.0011, 0.8786], ["N", "2a", 0.0573, 0.3423, 0.9035], ["N", "2a", 0.091, 0.4007, 0.3482], ["N", "2a", 0.3864, 0.8991, 0.8603], ["N", "2a", 0.4361, 0.8653, 0.3879]], "relaxed_in": "r²SCAN", "starting_structure": "a calculated one from the Materials Project"}, "values": {"bulk_modulus_GPa": 200, "shear_modulus_GPa": 114, "young_modulus_GPa": 288, "poisson_ratio": 0.26, "elastically_stable": true, "elastic_constants_GPa": {"C11": 362, "C12": 93.6, "C13": 138, "C22": 413, "C23": 105, "C33": 348, "C44": 106, "C55": 119, "C66": 93.1, "C15": -0.9, "C25": -2.9, "C35": -1.1, "C46": -1.1}, "density_g_per_cm3": 5.53, "hydrostatic_bulk_modulus_GPa": 199, "bulk_modulus_bounds_GPa": [199, 200], "shear_modulus_bounds_GPa": [113, 116], "universal_anisotropy_index": 0.14, "bulk_over_shear_modulus": 1.74, "young_moduli_along_x_y_z_GPa": [300, 372, 283], "linear_compressibilities_along_x_y_z_per_TPa": [1.69, 1.6, 1.72], "longitudinal_sound_speed_km_per_s": 7.98, "transverse_sound_speed_km_per_s": 4.55, "mean_sound_speed_km_per_s": 5.06, "debye_temperature_K": 681, "minimum_lattice_thermal_conductivity_W_per_m_K": 1.9}, "ground_state": {"method": "r²SCAN", "program": "dft", "energy_above_hull_meV_per_atom": 6, "magnetic_order": "none"}, "run_times": {"this_property": ["r²SCAN relaxation in a fixed cell for the elastic constants, 4 runs (16 atoms, 120 k-points): from 25 s (4 steps) to 47 s (5 steps) on 4 vCPUs, summing to 2.3 min.", "r²SCAN relaxation in a fixed cell for the elastic constants (16 atoms, 120 k-points, 4 steps): 4 s on one H100 GPU.", "r²SCAN relaxation in a fixed cell for the elastic constants, 3 runs (16 atoms, 120 k-points, 5 steps): 15 to 34 s each on 16 vCPUs, summing to 66 s.", "Together these used 27 vCPU-minutes and 4 s of an H100."]}}